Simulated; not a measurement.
{"formula": "TlSrSBr", "space_group": "R3m", "property": "effective masses", "method": {"name": "r²SCAN+rVV10 without spin–orbit coupling or phonons, as the bare bands' conductivity masses, averaged over each edge's carriers at 300 K", "program": "The DFT code and BoltzTraP2 26.3.1", "known_error": "Without spin–orbit coupling, masses in compounds of Tl, Pb, Bi, Po or At can be far off, and in our tests on two lead chalcogenides were about four times the measured ones or more."}, "notes": ["A carrier's mass is the harmonic mean over directions.", "The distance to the next band is the least at one k-point, among the states within 0.1 eV of the edge.", "Spin–orbit coupling on its heavy atoms can change the masses markedly.", "Coordinates of k are in the reciprocal axes of the conventional cell.", "The remaining notes are on the crystal's structure and ground state.", "Without spin–orbit coupling, the gap in r²SCAN+rVV10 of a halide of Tl or Pb is typically about 10% too narrow.", "With spin–orbit coupling a gap in r²SCAN+rVV10 is usually too narrow, so it needn't be nearer the real one than the gap without."], "caution": "Some of these results are doubtful; see the notes after them.", "structure": {"cell": {"a": 4.302, "c": 23.847}, "sites": [["Tl", "3a", 0, 0, 0], ["Sr", "3a", 0, 0, 0.193], ["S", "3a", 0, 0, 0.5914], ["Br", "3a", 0, 0, 0.7822]], "relaxed_in": "r²SCAN+rVV10", "starting_structure": "a calculated one from the Alexandria database"}, "values": {"electron_mass_mₑ": 1.6, "electron_masses_by_direction_mₑ": {"in the ab plane": 1.4, "along c": 2.3}, "electron_density_of_states_mass_mₑ": 3.7, "effective_density_of_conduction_states_at_300_K_per_cm3": 1.8e+20, "conduction_bottom_at": "zone-boundary point k = (0.5, 0, 0.5)", "distance_to_the_next_conduction_band_eV": 0.84, "hole_mass_mₑ": 0.79, "hole_masses_by_direction_mₑ": {"in the ab plane": 1.3, "along c": 0.45}, "hole_density_of_states_mass_mₑ": 0.84, "effective_density_of_valence_states_at_300_K_per_cm3": 1.9e+19, "valence_top_at": "zone-boundary point k = (0, 0, 1.5)", "distance_to_the_next_valence_band_eV": 0.68}, "ground_state": {"method": "r²SCAN+rVV10", "program": "dft", "energy_above_hull_meV_per_atom": 47, "magnetic_order": "none"}, "notes_on_the_results": {"notes": ["HSE06 puts the conduction bottom at zone-boundary point k = (0, 0, 1.5), so the electrons' masses may differ from these."]}, "run_times": {"this_property": ["r²SCAN+rVV10 single point with band energies, 4 runs (4 atoms, 81 k-points): from 7 s (bands at 27 k-points) to 25 s (bands at 257 k-points) on 4 vCPUs (Intel Xeon), summing to 65 s.", "r²SCAN+rVV10 single point with band energies, 2 runs (4 atoms, 81 k-points, bands at 320 k-points): 10 s each on 16 vCPUs (Intel Xeon).", "BoltzTraP2, band interpolation and Boltzmann transport (4 atoms, 2 bands, 579 irreducible k-points): 25 s on 4 vCPUs (AMD EPYC).", "Together these used 11 vCPU-minutes."]}}